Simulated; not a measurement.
{"formula": "C10H15NO2S", "space_group": "P2_1", "property": "refractive index and optical absorption", "method": {"name": "r²SCAN+rVV10 by independent particles, moved to HSE06's gap, without excitons, local fields, phonons or spin–orbit coupling", "program": "dft", "known_error": "In our tests on three crystals of molecules or rare-gas atoms the refractive index was 6 to 9% too high, partly because their relaxed cells are denser than the measured ones."}, "notes": ["The onsets rest on HSE06's gap, which is too narrow in such crystals, and leave out excitons, which lower a real edge and so take back much of that error, or reverse it. In our two tests, that gap lay 0.3 and 0.4 eV above the measured edge of absorption.", "Coordinates of k are in the reciprocal axes of the conventional cell.", "The remaining notes are on the crystal's structure and ground state.", "In a crystal of molecules, the gap in r²SCAN+rVV10 was typically 35 to 45% narrower than by G₀W₀ in our tests."], "values": {"refractive_index_at_long_wavelengths": 1.64, "electronic_permittivity": 2.69, "refractive_index_at_589_nm": 1.66, "refractive_index_at_589_nm_by_polarisation": {"along b": 1.63, "at 15° from a": 1.63, "at 10° from c": 1.71}, "birefringence_at_long_wavelengths": 0.074, "birefringence_at_589_nm": 0.082, "abbe_number": 57, "onset_of_direct_absorption_at_1_per_μm_eV": 6.16, "onset_above_band_gap_eV": 0.02, "onset_of_direct_absorption_at_10_per_μm_eV": 6.26, "direct_absorption_at_589_nm_per_μm": 0, "efficiency_of_an_ideal_solar_cell_0.5_μm_thick_by_direct_absorption_percent": 0.0}, "structure": {"cell": {"a": 7.867, "b": 7.268, "c": 8.736, "beta": 94.41}, "sites": [["C", "2a", 0.0147, -0.008, 0.2838], ["C", "2a", 0.1021, 0.5313, 0.8631], ["C", "2a", 0.1113, 0.5, 0.5971], ["C", "2a", 0.1485, 0.7369, 0.8577], ["C", "2a", 0.2555, 0.226, 0.808], ["C", "2a", 0.272, 0.4341, 0.8294], ["C", "2a", 0.2699, 0.7457, 0.7265], ["C", "2a", 0.2841, 0.5411, 0.6763], ["C", "2a", 0.4222, 0.4727, 0.9454], ["C", "2a", 0.414, 0.4935, 0.5643], ["H", "2a", 0.0489, 0.4876, 0.9687], ["H", "2a", 0.0352, 0.8213, 0.8324], ["H", "2a", 0.0746, 0.8563, 0.2845], ["H", "2a", 0.117, 0.0926, 0.3047], ["H", "2a", 0.1583, 0.1843, 0.7187], ["H", "2a", 0.2112, 0.7833, 0.9666], ["H", "2a", 0.2236, 0.1627, 0.9157], ["H", "2a", 0.2203, 0.8327, 0.6313], ["H", "2a", 0.3773, 0.1673, 0.7799], ["H", "2a", 0.4024, 0.404, 0.0536], ["H", "2a", 0.3966, 0.7953, 0.7655], ["H", "2a", 0.4411, 0.6183, 0.9698], ["H", "2a", 0.4706, 0.358, 0.5855], ["H", "2a", 0.5146, 0.595, 0.5558], ["H", "2a", 0.4606, 0.9192, 0.0979], ["O", "2a", 0.3004, 0.6527, 0.2976], ["O", "2a", 0.3125, 0.3137, 0.3021], ["N", "2a", 0.0921, 0.4735, 0.4517], ["S", "2a", 0.2856, 0.4837, 0.3825]], "relaxed_in": "r²SCAN+rVV10", "starting_structure": "a measured one from the Crystallography Open Database"}, "ground_state": {"method": "r²SCAN+rVV10", "program": "dft", "energy_above_hull_meV_per_atom": 166, "magnetic_order": "none"}, "notes_on_the_results": {"notes": ["Every transition is moved up by 1.15 eV, which makes the least direct gap 6.16 eV, as in HSE06. The band gap in HSE06 is 6.14 eV, and without phonons nothing is absorbed between the two.", "The transition across r²SCAN+rVV10's least direct gap, at the zone-boundary point k = (0.5, 0.5, −0.5), is weak: its Kane energy 2|p|²/m is 0.19 eV, as a mean over polarisations. Several states lie at each end, and the Kane energy is summed over those at one end. The first transition at that point whose mean Kane energy is 1 eV or more lies 0.40 eV higher.", "The polarisations' onsets lie close together: their spread, from where one reaches 1 per μm to where all do, is 0.07 eV.", "Up to 13 eV, the mean ε₂, smoothed by 0.1 eV, has peaks of 1.6 at 6.5 eV and 0.59 at 7.4 eV.", "The remaining notes are on the crystal's structure and ground state.", "Its volume ends 8% smaller and its cell's b ends 6% shorter than in the measured structure from which it began. The calculation leaves out thermal and zero-point expansion."]}, "run_times": {"this_property": ["HSE06 single point with band energies (58 atoms, 12 k-points, bands at 8 k-points): 70 s on 16 vCPUs (Intel Xeon).", "r²SCAN+rVV10 single point with independent-particle optics (58 atoms, 36 k-points, 18-point k-mesh for the optics, 207 bands, k·p interpolation between the k-points): 67 s on 16 vCPUs (Intel Xeon).", "r²SCAN+rVV10 single point with independent-particle optics (58 atoms, 36 k-points, 1 k-point for the optics, 90 empty bands): 37 s on 16 vCPUs (Intel Xeon).", "Together these used 46 vCPU-minutes."]}}